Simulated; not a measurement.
{"formula": "Fe2NiRh", "space_group": "Cmmm", "property": "relaxed structure and formation energy", "method": {"name": "r²SCAN", "program": "dft", "known_error": "On magnetic metals in our tests, it missed measured formation enthalpies by 0.08 eV per atom and volumes by 2% on average. Its competing phases and elements may have used any of our builds. Put on one zero, their energies agreed within 0.13 meV per atom in nine of ten, but about one magnetic run in fifty ended in another state."}, "notes": ["A learned potential took the relaxation's first steps, and DFT finished it. No distortion of lower symmetry was looked for, except any that an order of spins or orbitals brings, so the crystal may be unstable against one.", "The hull is built from a list of measured and predicted phases of these elements, in the same method. Most of those were relaxed by a learned potential and then loosely by DFT, which in a few left the potential's cell as it was.", "In our tests the cohesive energies of 22 transition metals missed by 0.4 eV per atom on average, and a compound carries its elements' errors in proportion.", "The states at the Fermi level are averaged over about 0.1 eV.", "The formation energy is relative to ferromagnetic bcc Fe, ferromagnetic fcc Ni and fcc Rh.", "Our list of phases has no other structure of this formula, so none was compared.", "r²SCAN puts the magnetic metals Cr, Fe and Co too low in energy beside many of their compounds, so one that has been made can seem unstable, most of all where that element is among its competing phases. In our tests, the formation energies of CoSb, Co₂P, Zr₂Co, HfCo₂, FeGe, FeSi and Cr₃Si lay about 0.1 to 0.2 eV per atom above measured ones, but those of Pt's alloys with Cr or Fe (CrPt₃, FePt, FePt₃ and Fe₃Pt) lay about as far below.", "The calculation leaves out spin–orbit coupling, which is strong on Rh, and can change or remove the moments, and with them the order and any gap.", "r²SCAN can give a metal moments that are too large, or that the real one lacks, and can choose the wrong order."], "structure": {"cell": {"a": 5.423, "b": 6.683, "c": 2.764}, "sites": [["Fe", "4e", 0.25, 0.25, 0], ["Ni", "2c", 0.5, 0, 0.5], ["Rh", "2d", 0, 0, 0.5]], "relaxed_in": "r²SCAN", "before_relaxation": {"source": "a calculated one from the Alexandria database", "space_group": "Cmmm", "cell": {"a": 5.252, "b": 7.184, "c": 2.638}, "sites": [["Fe", "4e", 0.25, 0.25, 0], ["Ni", "2c", 0.5, 0, 0.5], ["Rh", "2d", 0, 0, 0.5]]}}, "values": {"formation_energy_eV_per_atom": -0.096, "energy_above_hull_meV_per_atom": 89, "cohesive_energy_eV_per_atom": 4.95, "band_gap_eV": 0.0, "states_at_fermi_level_per_eV_per_atom": 0.75, "unenhanced_sommerfeld_coefficient_mJ_per_K2_per_mol_of_atoms": 1.77, "density_g_per_cm3": 9.06, "volume_Å3_per_atom": 12.52, "magnetic_order": "ferromagnetic", "kind_of_order_is_decided_in_this_method": true, "net_moment_μB_per_formula_unit": 7.92, "dimensions_of_bonding": 3, "is_polar": false, "nearest_neighbours_Å": {"Fe–Ni": 2.56, "Fe–Rh": 2.56}, "neighbours": {"Fe": "4 Rh at 2.56 Å, 4 Ni at 2.56 Å and 4 Fe (2 at 2.71 and 2 at 2.76 Å) [cuboctahedron]", "Ni": "8 Fe at 2.56 Å, 2 Rh at 2.71 Å and 2 Ni at 2.76 Å [cuboctahedron]", "Rh": "8 Fe at 2.56 Å, 2 Ni at 2.71 Å and 2 Rh at 2.76 Å [cuboctahedron]"}, "lowest_mixture_of_other_formulas": [{"formula": "Fe5Rh3", "space_group": "Cmmm", "share_of_atoms": 0.667, "formation_energy_eV_per_atom": -0.212, "structure_is_from": "Alexandria"}, {"formula": "FeNi3", "space_group": "Pm-3m", "share_of_atoms": 0.333, "formation_energy_eV_per_atom": -0.13, "structure_is_from": "the Materials Project"}], "energy_above_that_mixture_meV_per_atom": 89}, "run_times": {"relaxation_and_ground_state": ["The learned potential PET-OMat, first guess at the structure, which DFT may not use (4 atoms): 8 s on 4 vCPUs (Intel Xeon).", "r²SCAN single point, 16 runs: from 7 s (4 atoms, 864 k-points, spin-polarised, light settings) to 46 s (8 atoms, 432 k-points, spin-polarised, light settings) on 4 vCPUs, summing to 4.4 min.", "r²SCAN single point, 4 runs (spin-polarised): from 12 s (16 atoms, 216 k-points, light settings) to 21 s (16 atoms, 210 k-points, light settings) on 16 vCPUs, summing to 63 s.", "r²SCAN relaxation, 7 runs (spin-polarised): from 8 s (4 atoms, 792 k-points, 4 steps) to 27 s (8 atoms, 910 k-points, 6 steps) on 16 vCPUs, summing to 2.1 min.", "r²SCAN single point (8 atoms, 432 k-points, spin-polarised, light settings): 18 s on 4 vCPUs (AMD EPYC).", "r²SCAN single point with band energies (4 atoms, 4,056 k-points, bands at 659 k-points, spin-polarised): 22 s on 16 vCPUs (Intel Xeon).", "Together these used 75 vCPU-minutes."]}}